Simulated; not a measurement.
{"property": "capture of carriers at a defect's level", "host": "α-quartz SiO₂", "formula": "SiO2", "space_group": "P3_221", "defect": "N on a site of O next to N on a site of O", "symbol": "N_O–N_O", "level": "(+1/0)", "method": "Every value is calculated by DFT, and not measured, in our plane-wave PAW DFT code. Each is under its method's name: the screened hybrid HSE06; DD-r²SCAN, which is r²SCAN with a share of 1/ε∞ = 0.417 of unscreened exact exchange; the middle-range hybrid HISS; or plain r²SCAN, whose gap is too narrow. The cell has 144 sites, on r²SCAN's lattice, with one mean-value k-point and smooth cutoffs centred on 510 eV (HSE06 and HISS) and 540 eV (DD-r²SCAN and r²SCAN). Each charge's start came from a search of many sites, shapes and spins in r²SCAN and HSE06, on an earlier build. HSE06 relaxed those starts. To find two states that a downhill path joins, one charge's structure is then given the other charge and relaxed. Each method relaxed both states at those spins, and followed each along the line through the minima, with closed shells kept unpolarised. Lower electronic states were searched for at both minima's structures, and not at the other points. The points take a looser SCF tolerance than the default, which moved a test's energy by under 0.2 meV. Where the carrier leaves its orbital on the defect, the difference of the two curves is extended as a straight line. Levels have Kumagai and Oba's correction (Phys. Rev. B 89, 195205), and count from that method's own band edges. The ions beyond the cell are added, as a second vibration that a point charge displaces, to the relaxation energies, Huang–Rhys factors, light, barriers and cross-sections. Cross-sections follow Alkauskas, Yan and Van de Walle (Phys. Rev. B 90, 075202), on each method's anharmonic curves. All take HSE06's electron–phonon coupling with the bands within 26 meV of the edge, uncorrected for the cell's charge, and a point charge's Sommerfeld factor at HSE06's harmonic mean mass. That analysis is by our own code. There is no spin–orbit coupling, dispersion term, vibrational entropy or narrowing of the gap by vibrations.", "lab_check": {"result": "This kind missed most of the marks that were set before it was compared with measurements. Only its levels passed. The figures are HSE06's, mostly for Si, Ge and GaN, and no gate oxide or silicon nitride was checked.", "levels": "Passed in HSE06 and DD-r²SCAN, and missed in the other two. 55 of 57 were found, and missed by 0.13 eV on average (10% of the gap), and by up to 0.67. DD-r²SCAN's missed by 0.13, HISS's by 0.18 and r²SCAN's by 0.28. Differences within a host missed by 0.14 eV, which is 90% of their mean size, though those over 0.2 eV had the right sign in 93% of pairs. The only three in oxides (Ga₂O₃ and ZnO) were all about 0.4 eV too shallow (34 to 71% of their depth). HSE06's gaps of GaN and AlN are 8% too narrow, and the other hybrids' 5 to 16% too wide. Oxides' gaps may be further off.", "relaxation_energies": "Missed. 20 were too large by 0.17 eV on average (53% of the measured mean), as an offset and not a factor, and the other hybrids' were larger still. In GaN about 0.07 eV of that comes from how the measured ones are defined. Changes within a host were good to 28%, and those over 0.1 eV had the right sign in 96% of pairs. Ten phonon energies were 37% too low, largely as they leave out the ions beyond the cell.", "light": "Missed. All 16 energies were too low, by 0.45 eV on average (17%; DD-r²SCAN's missed by 12% and HISS's by 11%) and by up to 1.3 in ZnO, though changes over 0.2 eV within a host all had the right sign. Ten widths in GaN were within 11% on average, but their order was unreliable.", "cross_sections": "Missed badly. 30 of 44 got a value. The 16 that release under three times their relaxation energy were off by a median factor of 10, and by up to 10⁵. The other 14 were off by a median factor of about 6,000, and by up to 10¹⁰ or more, nearly all too low, as were all 7 at attractive centres.", "barriers": "Missed. The cross-sections' own had a value for only 11, which missed by 0.02 eV on average, or as much as their size. Of the 16 classical barriers on the curves, 8 were under 0.1 eV, and the rest were 0.12 to 2.3 eV. So a high barrier or a small cross-section here doesn't show that the real capture is slow."}, "known_error": "A random sample, of 69 levels of 25 defects, was repeated in HSE06 in a cell about twice as large, at one k-point. In gaps over 2 eV the levels moved by 0.3% of the gap on average, the relaxation energies by 1.5% of their mean and the barriers by 5% of theirs. In narrower gaps those were 1.3%, 7% and 27%, the last mostly in a few cases. Cross-sections typically moved under twofold, but at worst by over 10⁵ (in Ge). By the later, fuller set of those repeats, about one in nine distances between the minima, and one in seven Huang–Rhys factors, moved by 10% or more. Searching 26 crossings in all coordinates changed their barriers by about 20% of their mean, and lowered 5 by over 0.1 eV. In a small cell, VASP's HSE06 repeated 172 sums of the two relaxation energies to 0.3% of their mean in the wider gaps, and to 0.5% in the narrower. In one more it ended in another electronic state, and was 55% higher. A barrier that rests on an extended curve is rough. Searching 61 defects again, with three times the random moves, found a lower state at 7 of their 183 stable charges (4%).", "definitions": "Q is the mass-weighted distance along the straight line from the higher charge's minimum (x = 0) to the lower's (x = 1). A charge's relaxation energy is its energy at the other's structure above its own minimum. Its phonon energy is from the cell's curvature along Q about that minimum, and its Huang–Rhys factor counts the phonons in its relaxation. A barrier on the curves is the least classical energy at which the two states meet, with the carrier at its band's edge. Tunnelling or a crossing off the line can make a real activation energy far lower, and a repulsive centre's field adds to it. Marcus's is (released − λ)²/4λ, for the mean relaxation energy λ, where the two are within twofold. A capture is inverted if it releases more than the final charge's relaxation energy. Light's energies are vertical ones, between the level and that band's edge. They're given where they lie in the gap and both charges keep the carrier on the defect, and don't show that it glows. A width is at half height, for a Gaussian. It takes one vibration along the line for all those in the cell, and so is narrower than they would give wherever soft and stiff ones both take part. A cross-section is for direct capture by many phonons alone, into one final structure, and is the coefficient over √(3kT/m), with the density-of-states mass. It leaves out capture through excited or hydrogen-like states, other vibrations, Auger capture and light, so a real one can be far larger. The carrier is taken to be in its band, though many oxides trap holes by themselves. A host's atom between the sites, with an empty site beside it, has sometimes just swung aside by about 1 Å, with its bonds whole. A small v is a vacancy.", "notes_with_values_in_HSE06_unless_they_name_another_method": ["Some of these results are doubtful; see the notes after them."], "band_gap_eV": {"HSE06": 7.82, "DD-r²SCAN": 10.58, "HISS": 8.97, "r²SCAN": 6.61}, "level_above_valence_band_eV": {"HSE06": 2.73, "DD-r²SCAN": 4.38, "HISS": 3.34, "r²SCAN": 1.92}, "distance_between_the_minima_u½Å": {"HSE06": 1.55, "DD-r²SCAN": 1.58, "HISS": 1.56, "r²SCAN": 1.52}, "longest_move_of_an_atom_Å": {"HSE06": 0.1, "DD-r²SCAN": 0.1, "HISS": 0.09, "r²SCAN": 0.1}, "part_of_each_relaxation_energy_from_ions_beyond_the_cell_eV": 0.33, "states": [{"charge": 1, "net_spin_μB": 1, "structure_in_HSE06": "One N lies 0.65 Å from a 2-fold site of O, with 1 N at 1.38 Å and 2 Si at 1.81 to 1.88 Å. One N lies between the sites, with 1 N at 1.38 Å and 2 Si at 1.85 to 1.86 Å. Those two atoms are 1.38 Å apart.", "relaxation_energy_eV": {"HSE06": 1.47, "DD-r²SCAN": 1.61, "HISS": 1.57, "r²SCAN": 1.38}, "phonon_energy_meV": {"HSE06": 64, "DD-r²SCAN": 66, "HISS": 66, "r²SCAN": 64}, "Huang_Rhys_factor": {"HSE06": 20.0, "DD-r²SCAN": 22.0, "HISS": 21.0, "r²SCAN": 19.0}}, {"charge": 0, "net_spin_μB": 0, "structure_in_HSE06": "A 2-fold site of O is empty, 2.81 Å from the N and 1.33 Å from the N. Those two atoms are 1.52 Å apart.", "relaxation_energy_eV": {"HSE06": 1.55, "DD-r²SCAN": 1.66, "HISS": 1.63, "r²SCAN": 1.5}, "phonon_energy_meV": {"HSE06": 66, "DD-r²SCAN": 67, "HISS": 67, "r²SCAN": 65}, "Huang_Rhys_factor": {"HSE06": 21.0, "DD-r²SCAN": 22.0, "HISS": 22.0, "r²SCAN": 21.0}}], "electron_capture": {"reaction": "N_O–N_O(+1) + e⁻ → N_O–N_O(0)", "centre": "attractive", "energy_released_eV": {"HSE06": 5.09, "DD-r²SCAN": 6.2, "HISS": 5.64, "r²SCAN": 4.68}, "barrier_on_the_curves_eV": {"DD-r²SCAN": "over 2.5", "HISS": "over 2.5"}, "Marcus's_barrier_eV": {"HSE06": 2.12, "DD-r²SCAN": "over 2.5", "HISS": "over 2.5", "r²SCAN": 1.82}, "emitted_light_eV": {"HSE06": 3.54, "DD-r²SCAN": 4.54, "HISS": 4.01, "r²SCAN": 3.18}, "its_width_at_0_K_eV": {"HSE06": 0.82, "DD-r²SCAN": 0.85, "HISS": 0.84, "r²SCAN": 0.81}, "absorbed_light_that_frees_the_carrier_eV": {"HSE06": 6.56, "DD-r²SCAN": 7.81, "HISS": 7.21, "r²SCAN": 6.07}, "doubts_on_the_cross_section": "In HSE06 the capture releases over three times its relaxation energy, where one vibration gives far too little, and other routes usually take over. An attractive centre often captures much faster through its hydrogen-like states.", "direct_multiphonon_cross_section_at_300_K_cm²": {"HSE06": "under 1e-24", "DD-r²SCAN": "under 1e-24", "HISS": "under 1e-24", "r²SCAN": "under 1e-24"}, "in_HSE06": {"coupling_eV_per_u½Å": 0.0012, "coupling_taken_at": "N_O–N_O(0)", "Sommerfeld_factor_at_300_K": 25.0}}, "hole_capture": {"reaction": "N_O–N_O(0) + h⁺ → N_O–N_O(+1)", "centre": "neutral", "energy_released_eV": {"HSE06": 2.73, "DD-r²SCAN": 4.38, "HISS": 3.34, "r²SCAN": 1.92}, "barrier_rests_on_an_extended_curve_in": "r²SCAN", "barrier_on_the_curves_eV": {"r²SCAN": 0.06}, "Marcus's_barrier_eV": {"HSE06": 0.25, "DD-r²SCAN": 1.16, "HISS": 0.47, "r²SCAN": 0.04}, "emitted_light_eV": {"HSE06": 1.26, "DD-r²SCAN": 2.77, "HISS": 1.77, "r²SCAN": 0.54}, "its_width_at_0_K_eV": {"HSE06": 0.78, "DD-r²SCAN": 0.82, "HISS": 0.81}, "absorbed_light_that_frees_the_carrier_eV": {"HSE06": 4.28, "DD-r²SCAN": 6.04, "HISS": 4.96, "r²SCAN": 3.43}, "direct_multiphonon_cross_section_at_300_K_cm²": {"HSE06": 2.4e-18, "DD-r²SCAN": 1.5e-24, "HISS": 5.8e-20, "r²SCAN": 1.4e-16}, "its_range_among_the_hybrids_in_decades": 6.2, "in_HSE06": {"coupling_eV_per_u½Å": 0.0069, "coupling_taken_at": "N_O–N_O(+1)", "Sommerfeld_factor_at_300_K": 1.0, "coefficient_at_300_K_cm³_per_s": 1.4e-11, "cross_section_cm²": {"150 K": 2.4e-18, "450 K": 3.4e-18}, "its_activation_energy_near_300_K_eV": 0.01}}, "agreement_between_methods": {"the_level_lies": {"in the gap's lower half": "HSE06, DD-r²SCAN, HISS and r²SCAN"}, "the_lower_barrier_on_the_curves_is": {"the hole's": "HSE06, DD-r²SCAN, HISS and r²SCAN"}, "the_electron's_capture_is": {"inverted": "HSE06, DD-r²SCAN, HISS and r²SCAN"}, "the_hole's_capture_is": {"inverted": "HSE06, DD-r²SCAN, HISS and r²SCAN"}, "range_of_λ_among_the_hybrids_as_percent_of_its_mean": 8}, "atoms_in_HSE06": {"orbital_that_takes_the_carrier": "By Löwdin's projections at x = 0.5 and one k-point, which can make like atoms differ, it has 42% on N1 (mostly p) and 41% on N2 (mostly p), and 0% on the half of the atoms that is furthest from the defect.", "bonds_and_near_distances_that_change_most_Å_from_+1_to_0": ["N1–N2 1.377 → 1.525", "Si4–N1 1.877 → 1.754", "Si2–N2 1.854 → 1.748", "Si3–N2 1.861 → 1.758", "Si1–N1 1.814 → 1.731", "Si3–O1 1.604 → 1.630"], "columns": "atom | place at x = 0, in Å from the defect's middle | move to x = 1, in Å | moments at x = 0 and 1, in μB | Bader charges likewise", "nearest_atoms": ["N1 | -1.16 -0.46 0.56 | -0.07 0.04 0.05 | 0.41 0.00 | -1.21 -1.59", "N2 | -0.02 -0.09 -0.12 | 0.06 0.05 -0.02 | 0.41 0.00 | -1.19 -1.57", "Si1 | -0.67 -1.21 2.14 | -0.04 0.07 -0.05 | 0.03 0.00 | 3.30 3.30", "Si2 | -0.17 1.08 -1.54 | 0.02 -0.02 0.06 | 0.03 0.00 | 3.30 3.30", "Si3 | 1.44 -1.14 0.37 | -0.07 0.04 -0.05 | 0.03 0.00 | 3.29 3.29", "Si4 | -2.95 -0.65 0.03 | 0.07 -0.02 0.02 | 0.03 0.00 | 3.30 3.30", "O1 | 2.81 -0.49 0.90 | -0.02 -0.01 -0.04 | 0.00 0.00 | -1.66 -1.67"]}, "curves_in_HSE06": {"columns": "x | Q in u½Å | the cell's energy in eV above its own minimum, of N_O–N_O(+1) | of N_O–N_O(0). Brackets mark a point that the curve leaves out, as one charge's electrons are changing their state there or before it, and a dash one that wasn't obtained.", "points": ["-1.42 | -2.20 | 2.620 | 7.211", "-1.06 | -1.64 | 1.413 | 5.183", "-0.71 | -1.09 | 0.609 | 3.531", "-0.35 | -0.54 | 0.144 | 2.200", "0.00 | 0.00 | 0.000 | 1.215", "0.25 | 0.39 | 0.073 | 0.686", "0.50 | 0.77 | 0.289 | 0.306", "0.75 | 1.16 | 0.646 | 0.077", "1.00 | 1.55 | 1.141 | 0.000", "1.34 | 2.07 | 2.022 | 0.143", "1.69 | 2.61 | 3.162 | 0.605", "2.04 | 3.16 | (4.313) | 1.406", "2.41 | 3.72 | – | 2.608"]}, "host_crystal": {"primitive_cell_Å": ["4.9192 0.0000 0.0000", "-2.4596 4.2602 0.0000", "0.0000 0.0000 5.4160"], "supercell_matrix": [[-2, 1, 0], [-2, -3, 0], [2, 1, 2]], "nearest_image_Å": 13, "means_over_directions_in_r²SCAN": {"optical_permittivity": 2.4, "static_permittivity": 4.5, "mean_longitudinal_optical_phonon_meV": 124}, "masses_of_one_band_and_valley_in_HSE06": {"electron": {"density_of_states": 0.49, "harmonic_mean": 0.49}, "hole": {"density_of_states": 4.2, "harmonic_mean": 3.0}}}, "notes_on_the_results": {"notes_with_values_in_HSE06_unless_they_name_another_method": ["In N_O–N_O(+1), N has left its site.", "This N_O–N_O(0) lies 0.30 eV above the lowest that was found at that charge, and so is metastable. The level between the two charges' lowest states is at 2.43 eV from the valence band's edge.", "In N_O–N_O(0), N has left its site.", "A level that involves a strongly relaxed state can depend on the cell. "]}, "run_times": ["HSE06 relaxation and search for lower electronic states in our DFT code, 4 runs (144 atoms): 16 to 49 s each on one H100.", "HSE06 in our DFT code: both charges' relaxations, the points of both curves, and the searches for lower electronic states (144 atoms): 113 s on one H100.", "HSE06 relaxation of the perfect supercell, and band edges in the primitive cell, in our DFT code (144 atoms): 15 s on one H200.", "HSE06 electron–phonon couplings with the band edges in our DFT code (144 atoms): 100 s on one H100.", "DD-r²SCAN in our DFT code: both charges' relaxations, the points of both curves, and the searches for lower electronic states (144 atoms): 173 s on one H100.", "DD-r²SCAN relaxation of the perfect supercell, and band edges in the primitive cell, in our DFT code (144 atoms): 14 s on one H200.", "HISS in our DFT code: both charges' relaxations, the points of both curves, and the searches for lower electronic states (144 atoms): 176 s on one H100.", "HISS relaxation of the perfect supercell, and band edges in the primitive cell, in our DFT code (144 atoms): 24 s on one H200.", "r²SCAN in our DFT code: both charges' relaxations, the points of both curves, and the searches for lower electronic states (144 atoms): 479 s on 32 vCPUs (AMD EPYC 9755).", "r²SCAN relaxation of the perfect supercell, and band edges in the primitive cell, in our DFT code (144 atoms): 10 s on 32 vCPUs (AMD EPYC)."]}